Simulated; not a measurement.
{"formula": "Ag3MnF8", "space_group": "R-3", "property": "electric field gradients and quadrupole couplings", "method": {"name": "r²SCAN+U (U = 1.7 eV on Mn)", "program": "dft", "known_error": "In our tests on 74 crystals, none a known magnet or with a U, 83 quadrupole couplings lay typically 10% from the measured ones, but small ones can be far off, and in four salts with nearly degenerate d orbitals Fe's Mössbauer splittings were mostly 1.6 to 3 times too large."}, "notes": ["The gradients are for atoms at rest. Vzz is the tensor's principal value of largest size. A coupling is the size of eQVzz/h, for the isotope's tabulated quadrupole moment Q (Stone, IAEA, INDC(NDS)-0833, 2021). A site's number counts its element's sites in the structure's order.", "The gradients are those of the magnetic state, whose order, uneven filling of the orbitals or slight distortion can give a site a gradient or an asymmetry that the structure's symmetry forbids. Where it makes a site's atoms differ, the largest is given. An NQR line leaves out the hyperfine field of that order, which would split it.", "The remaining notes are on the crystal's structure and ground state.", "r²SCAN+U can choose the wrong magnetic order, or give one to a crystal that really has none."], "caution": "Some of these results are doubtful; see the notes after them.", "structure": {"cell": {"a": 7.428, "c": 10.141}, "sites": [["Ag", "9d", 0.5, 0, 0.5], ["Mn", "3b", 0, 0, 0.5], ["F", "6c", 0, 0, 0.1454], ["F", "18f", 0.0985, 0.5417, 0.2677]], "relaxed_in": "r²SCAN+U (U = 1.7 eV on Mn)", "starting_structure": "a guess, made by putting other elements into another crystal's structure, and relaxing or resizing it with learned potentials"}, "values": {"sites": {"Ag": {"Vzz_1e21_V_per_m2": -2.53, "asymmetry": 0.33}, "Mn": {"Vzz_1e21_V_per_m2": 0.37, "asymmetry": 0.0, "Vzz_axis": "along c", "isotope": "55Mn", "quadrupole_coupling_size_MHz": 2.98, "highest_NQR_line_MHz": 0.893}, "F1": {"Vzz_1e21_V_per_m2": -11.3, "asymmetry": 0.0}, "F2": {"Vzz_1e21_V_per_m2": 13.3, "asymmetry": 0.1}}}, "ground_state": {"method": "r²SCAN+U", "program": "dft", "energy_above_hull_meV_per_atom": 0, "magnetic_order": "ferromagnetic", "kind_of_order_is_decided_in_this_method": false}, "notes_on_the_results": {"notes": ["By Löwdin's projections, Mn's d orbitals hold 4.77 electrons, and dxy + dx²−y² − (dxz + dyz)/2 − dz² is 0.00, with z along the axis of Vzz. These counts move charge from anions to cations, so they compare only between sites with like neighbours, and to about 0.03 electron. A positive imbalance makes Vzz more positive, but uneven p orbitals, which aren't counted, often outweigh it.", "At Ag, F1 and F2, a coarser mesh of k-points may change the gradient by up to a quarter, or by 0.04 × 10²¹ V/m² where it is small.", "The remaining notes are on the crystal's structure and ground state.", "The crystal's relaxation began in space group P-1 with 12 atoms in the primitive cell, and ended within 0.03 Å of the higher symmetry of space group R-3.", "Learned potentials relaxed some other structures of this formula and put them higher, and DFT didn't calculate them, so one may still be lower.", "The magnetic order is undecided, since the lowest states are too close to rank with confidence.", "The electrons with a U may settle in several states, and this is the lowest that a search found in this cell.", "The ground state's Fermi level lies about 0.3 eV below a gap of about 0.9 eV, with 1 hole between them for every 12 atoms.", "The crystal comes out as a metal with its U, which suits insulators: a U favours moments, and an order of charges or orbitals that would open a gap can be missed."]}, "run_times": {"this_property": ["r²SCAN+U single point with electric field gradients, 2 runs (12 atoms, spin-polarised): 32 s (648 k-points) and 73 s (1,372 k-points) on 16 vCPUs (AMD EPYC).", "r²SCAN+U single point (12 atoms, 640 k-points, spin-polarised): 39 s on 16 vCPUs (AMD EPYC).", "Together these used 38 vCPU-minutes."]}}